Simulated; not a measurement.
{"material": "amorphous SiO₂/largely crystalline HfO₂ with an oxide layer of 75% P and 25% Ti", "family": "dipole layers between amorphous silica and largely crystalline hafnia", "design": {"dopant": "P", "codopant": "Ti", "share": 25}, "added_cations_1e14_per_cm2": {"P": 5.44, "Ti": 1.81}, "method": "Learned potentials made this structure. NEP89 quenched the two films, and PET-MAD relaxed them, and then, with every mass set to 25 u, melted the middle of the stack at 5000 K, held it at 3200 K for 4.5 ps, cooled it to 1400 K in 9 ps and then to 100 K, and relaxed it. r²SCAN at 500 eV (PAW, Γ point, dipole correction) then relaxed it for up to 12 steps, towards 0.12 eV/Å. Atoms tagged 0 stayed where the potentials put them, and those tagged 2 moved as one body. The undoped stacks' and crystalline oxides' values were calculated beforehand in the DFT code, with the same PAW files. A threshold shift is the vacuum step of a blank, which is the same stack with a layer of HfO₂, less this stack's. Each film's order is measured by the strongest Bragg peak of its outermost 12 cations, which is 1 in a perfect crystal. With only that many atoms, even a glass has a sizeable peak by chance. They are mostly atoms that are held during the melt, so either film can be less ordered nearer the layer. A cell counts only if a chain of bonds to oxygen joins the silica to the hafnia. By our own rule, a bond is within 1.25 times the sum of two covalent radii, or 3.1 Å for Ag, Cd, Hg, Tl, Pb, Bi and Po. This test wasn't applied to the blank's cells, or to those of the check against measurements. In trials with P alone, no chain of bonds joined the silica to the hafnia in 3 of 16 cells. The shift of such a cell is that of two separate faces with the oxide between them, and not of a bonded gate stack.", "check_against_measurements": "This method missed its check: for six elements, differences between mean shifts were 0.32 V off, where 0.25 was allowed and predicting no change gives 0.44. That supports a large change's direction, and not its size. The other quantities are unchecked. No measured shift was compared for P. Measured with Ti alone, in other stacks: about +0.25 V for 1 nm of its oxide (Maeng et al., Applied Physics Letters 96, 082905, 2010).", "limits": "There is no silicon channel, gate metal or fixed charge, and the layer was put at the interface by hand. The potentials have no explicit long-range electrostatics. PET-MAD's energies favour large dipoles more than r²SCAN's do, so it probably exaggerates differences between layers. The slab's free faces can set its gap. The melt's height is fixed by an assumed volume for each oxide, which the added thickness mostly repeats.", "zero_of_the_shifts": "The blank only adds HfO₂ to HfO₂, which should shift nothing, yet its vacuum step lies 0.26 ± 0.05 V from that of the stack with no layer, for an unknown cause. So the zero of these shifts is unsure by about that much, and those from the blank were mostly more negative than the measured ones.", "threshold_shift_of_all_cells_V": {"mean": -0.419, "standard_error": 0.09, "cells": 112, "mean_from_the_stack_with_no_layer": -0.178}, "r2SCAN": {"vacuum_step_hafnia_less_silica_eV": -1.592, "slab_gap_eV": 3.29, "highest_filled_state_shares": {"O": 0.93, "Si": 0.0, "Hf": 0.0, "Ti": 0.01, "P": 0.06}, "lowest_empty_state_shares": {"O": 0.21, "Si": 0.01, "Hf": 0.01, "Ti": 0.77, "P": 0.01}, "threshold_shift_V": 0.008, "largest_force_left_eV_per_angstrom": 0.098, "dopants": {"P": {"effective_coordination_number": 3.9, "oxygen_bond_angstrom": 1.535, "share_of_its_oxygens_on_Si": 0.23, "share_of_its_oxygens_on_Hf": 0.55}, "Ti": {"effective_coordination_number": 3.85, "oxygen_bond_angstrom": 1.827, "share_of_its_oxygens_on_Si": 0.29, "share_of_its_oxygens_on_Hf": 0.29}}, "strongest_Bragg_peak_of_the_outermost": {"Hf": 1.0, "Si": 0.69}, "fewest_bonds_to_cut_to_part_the_films": 6, "Si_O_Si_bridges": 45, "oxygens_on_one_Si": 7, "O_O_bonds": 0}, "structure_from_the_learned_potentials": {"cell_angstrom": [10.5, 10.5, 30.0], "elements": "O O Si O O O O Si O O O Si O O O Si O Si Si O O O O O O O Si O Si Si O O O Si O O Si O Si O Si O O O O Si O O Si O Si O O O O Si O O Si O O Si Si O O Si Si O Si Si O O O Hf O Hf O Hf Hf Hf Hf Hf O O O O O Hf O O O O O O O Hf O Hf O Hf O Hf O O Hf O Hf O Hf O O O Hf O O O O Hf O O O O O Hf O Hf Hf O O O Hf O Hf O O O O Hf O Hf O O O O Ti O O O P O P O P O O Ti O P O O P O O O O O O O P O O", "tags": "011101100111100111110100110110010101000001100110000011000111101100001101111222121222221211121211222122211122121111222122121211211211111122222121111111111111111111111111111", "positions_angstrom": [[8.967, 6.445, 8.277], [9.55, 9.022, 12.467], [3.278, 3.694, 11.538], [5.122, 6.614, 9.924], [9.405, 0.626, 8.163], [8.185, 6.872, 12.936], [9.118, 4.878, 10.354], [9.169, 3.607, 6.408], [5.308, 5.463, 5.45], [6.634, 4.967, 11.39], [6.117, 0.857, 11.365], [8.152, 8.234, 12.101], [4.37, 9.418, 13.556], [7.286, 8.563, 8.041], [1.901, 3.538, 7.69], [0.42, 8.311, 13.008], [8.559, 0.282, 10.51], [2.056, 4.364, 9.075], [9.785, 10.348, 9.538], [2.877, 9.588, 9.872], [4.008, 9.13, 7.53], [3.66, 4.65, 9.089], [6.119, 5.39, 7.882], [0.86, 5.498, 8.951], [2.933, 5.658, 14.259], [8.152, 2.691, 11.563], [3.455, 10.267, 8.526], [8.832, 4.554, 12.938], [1.967, 10.122, 11.112], [6.698, 5.622, 6.33], [3.082, 10.198, 5.368], [0.642, 0.225, 10.346], [2.336, 0.606, 7.702], [7.526, 1.474, 10.753], [7.866, 4.524, 5.983], [2.78, 0.658, 12.08], [9.377, 0.523, 6.536], [7.292, 7.122, 5.975], [1.704, 3.716, 6.088], [3.676, 7.601, 5.234], [1.979, 0.696, 6.107], [1.6, 8.866, 12.075], [6.916, 9.087, 12.732], [3.804, 6.419, 7.414], [4.608, 0.813, 9.048], [5.335, 5.956, 11.416], [4.33, 2.678, 10.902], [8.884, 2.026, 6.084], [8.414, 7.812, 8.952], [9.402, 3.874, 7.994], [4.685, 5.792, 8.605], [0.396, 0.261, 5.959], [1.946, 3.696, 10.576], [0.423, 2.177, 16.163], [2.661, 4.949, 5.525], [9.754, 5.168, 8.898], [0.123, 4.007, 5.726], [0.216, 6.727, 12.885], [8.132, 4.315, 11.521], [5.32, 7.098, 12.538], [7.907, 7.8, 10.52], [7.172, 8.71, 6.407], [9.418, 5.93, 13.541], [3.99, 5.116, 11.692], [8.358, 9.813, 6.038], [4.127, 9.036, 5.913], [3.829, 6.07, 5.832], [2.122, 2.226, 5.531], [5.626, 8.394, 13.434], [5.307, 1.663, 10.177], [5.762, 9.239, 5.741], [9.74, 8.783, 9.11], [9.096, 7.137, 18.851], [5.44, 5.681, 20.647], [2.128, 9.726, 18.986], [3.842, 9.404, 23.231], [0.34, 5.523, 24.711], [2.089, 1.567, 24.334], [3.656, 8.367, 18.301], [7.337, 4.16, 23.241], [3.847, 3.112, 18.617], [2.09, 6.82, 24.339], [9.08, 5.57, 22.759], [7.342, 7.968, 24.766], [9.077, 0.319, 22.748], [0.339, 7.965, 24.761], [3.794, 9.967, 21.153], [0.339, 4.157, 23.236], [7.407, 9.579, 21.019], [2.587, 4.602, 18.845], [7.265, 1.594, 21.02], [5.592, 8.289, 22.95], [5.153, 1.448, 14.379], [2.088, 5.569, 22.755], [4.041, 7.001, 20.093], [9.306, 2.98, 17.319], [7.337, 2.715, 24.763], [7.339, 9.406, 23.231], [9.086, 3.043, 22.947], [8.922, 5.734, 20.31], [9.088, 8.29, 22.947], [0.338, 9.405, 23.232], [7.334, 0.273, 24.705], [0.305, 6.642, 20.571], [7.487, 8.443, 19.083], [0.366, 9.549, 21.013], [9.085, 1.569, 24.333], [5.588, 3.043, 22.949], [2.012, 0.23, 20.649], [5.591, 5.572, 22.757], [0.39, 2.912, 18.696], [9.188, 6.46, 15.176], [7.011, 3.032, 19.618], [5.119, 1.829, 19.641], [3.841, 0.27, 24.704], [2.091, 3.04, 22.944], [0.34, 2.713, 24.756], [8.918, 0.527, 20.554], [5.586, 0.32, 22.745], [3.84, 7.964, 24.761], [7.283, 4.38, 21.132], [2.09, 8.29, 22.947], [1.979, 7.222, 18.768], [5.591, 6.819, 24.344], [5.524, 9.229, 19.249], [2.268, 5.837, 20.318], [5.587, 1.566, 24.334], [10.068, 4.848, 16.98], [9.105, 9.667, 19.105], [0.331, 0.272, 24.704], [5.627, 0.184, 20.643], [5.514, 4.379, 19.109], [0.298, 8.283, 19.189], [8.429, 1.746, 18.783], [0.204, 1.627, 20.828], [8.538, 4.287, 18.94], [7.336, 5.523, 24.721], [9.088, 6.82, 24.343], [3.836, 2.712, 24.763], [3.84, 4.156, 23.238], [2.086, 0.317, 22.751], [3.811, 4.557, 21.178], [3.839, 5.522, 24.713], [1.054, 6.592, 16.073], [5.906, 2.747, 15.525], [6.712, 2.203, 9.494], [4.862, 4.084, 14.68], [2.355, 2.257, 20.112], [1.157, 8.183, 16.059], [0.635, 4.102, 20.915], [0.881, 2.828, 20.086], [0.172, 8.689, 17.089], [3.344, 4.272, 14.373], [0.159, 4.796, 14.492], [5.023, 7.156, 17.277], [3.72, 0.585, 13.725], [3.003, 3.295, 13.13], [1.945, 2.103, 16.056], [2.525, 3.504, 15.538], [2.395, 1.021, 15.05], [10.379, 5.61, 15.728], [7.148, 8.446, 17.09], [2.605, 1.927, 17.412], [5.082, 2.739, 17.039], [4.853, 9.5, 16.724], [0.788, 8.664, 14.614], [7.691, 2.881, 16.112], [5.944, 7.922, 14.983], [5.738, 8.292, 16.479], [7.155, 6.845, 20.354], [2.58, 8.478, 16.423]]}, "structure_after_r2SCAN": {"cell_angstrom": [10.5, 10.5, 30.0], "elements": "O O Si O O O O Si O O O Si O O O Si O Si Si O O O O O O O Si O Si Si O O O Si O O Si O Si O Si O O O O Si O O Si O Si O O O O Si O O Si O O Si Si O O Si Si O Si Si O O O Hf O Hf O Hf Hf Hf Hf Hf O O O O O Hf O O O O O O O Hf O Hf O Hf O Hf O O Hf O Hf O Hf O O O Hf O O O O Hf O O O O O Hf O Hf Hf O O O Hf O Hf O O O O Hf O Hf O O O O Ti O O O P O P O P O O Ti O P O O P O O O O O O O P O O", "tags": "011101100111100111110100110110010101000001100110000011000111101100001101111222121222221211121211222122211122121111222122121211211211111122222121111111111111111111111111111", "positions_angstrom": [[8.967, 6.445, 8.277], [9.53, 8.974, 12.404], [3.262, 3.664, 11.496], [5.111, 6.617, 9.913], [9.405, 0.626, 8.163], [8.143, 6.855, 12.916], [9.128, 4.89, 10.361], [9.169, 3.607, 6.408], [5.308, 5.463, 5.45], [6.601, 4.884, 11.304], [6.129, 0.867, 11.35], [8.12, 8.207, 12.068], [4.32, 9.327, 13.453], [7.286, 8.563, 8.041], [1.901, 3.538, 7.69], [0.388, 8.225, 12.908], [8.531, 0.215, 10.481], [2.053, 4.365, 9.064], [9.776, 10.326, 9.519], [2.866, 9.537, 9.834], [4.008, 9.13, 7.53], [3.656, 4.652, 9.085], [6.119, 5.39, 7.882], [0.86, 5.498, 8.951], [2.88, 5.579, 14.225], [8.226, 2.652, 11.464], [3.455, 10.267, 8.526], [8.703, 4.51, 12.926], [1.946, 10.067, 11.056], [6.698, 5.622, 6.33], [3.082, 10.198, 5.368], [0.629, 0.201, 10.322], [2.336, 0.606, 7.702], [7.536, 1.44, 10.704], [7.866, 4.524, 5.983], [2.772, 0.623, 11.978], [9.377, 0.523, 6.536], [7.292, 7.122, 5.975], [1.704, 3.716, 6.088], [3.676, 7.601, 5.234], [1.979, 0.696, 6.107], [1.576, 8.803, 12.003], [6.887, 9.07, 12.689], [3.804, 6.419, 7.414], [4.608, 0.813, 9.048], [5.321, 5.896, 11.367], [4.344, 2.676, 10.873], [8.884, 2.026, 6.084], [8.414, 7.812, 8.952], [9.402, 3.874, 7.994], [4.685, 5.792, 8.605], [0.396, 0.261, 5.959], [1.931, 3.659, 10.542], [0.368, 2.031, 15.959], [2.661, 4.949, 5.525], [9.754, 5.168, 8.898], [0.123, 4.007, 5.726], [0.158, 6.643, 12.769], [8.11, 4.269, 11.464], [5.336, 7.035, 12.472], [7.883, 7.773, 10.498], [7.172, 8.71, 6.407], [9.364, 5.872, 13.467], [3.967, 5.085, 11.674], [8.358, 9.813, 6.038], [4.127, 9.036, 5.913], [3.829, 6.07, 5.832], [2.122, 2.226, 5.531], [5.598, 8.338, 13.348], [5.322, 1.663, 10.157], [5.762, 9.239, 5.741], [9.748, 8.762, 9.1], [8.993, 6.904, 18.675], [5.34, 5.439, 20.436], [2.06, 9.531, 18.788], [3.735, 9.171, 23.015], [0.233, 5.29, 24.495], [1.982, 1.334, 24.118], [3.571, 8.171, 18.153], [7.23, 3.927, 23.025], [3.758, 2.912, 18.443], [1.983, 6.586, 24.123], [8.973, 5.337, 22.544], [7.235, 7.734, 24.55], [8.971, 0.086, 22.532], [0.233, 7.732, 24.546], [3.69, 9.731, 20.949], [0.232, 3.924, 23.02], [7.306, 9.362, 20.824], [2.464, 4.383, 18.64], [7.162, 1.367, 20.789], [5.486, 8.056, 22.734], [5.147, 1.386, 14.204], [1.982, 5.336, 22.54], [3.948, 6.764, 19.909], [9.26, 2.802, 17.131], [7.23, 2.482, 24.548], [7.232, 9.173, 23.015], [8.979, 2.81, 22.732], [8.818, 5.491, 20.116], [8.982, 8.056, 22.731], [0.231, 9.172, 23.017], [7.227, 0.04, 24.49], [0.196, 6.399, 20.386], [7.392, 8.205, 18.934], [0.278, 9.322, 20.808], [8.978, 1.336, 24.118], [5.481, 2.81, 22.734], [1.916, 0.009, 20.439], [5.484, 5.338, 22.542], [0.322, 2.672, 18.508], [9.169, 6.316, 15.117], [6.918, 2.794, 19.382], [5.007, 1.607, 19.449], [3.734, 0.037, 24.488], [1.984, 2.807, 22.729], [0.233, 2.48, 24.541], [8.825, 0.314, 20.334], [5.48, 0.087, 22.53], [3.733, 7.731, 24.546], [7.179, 4.128, 20.913], [1.983, 8.057, 22.731], [1.886, 7.024, 18.615], [5.484, 6.586, 24.128], [5.429, 8.987, 19.093], [2.162, 5.606, 20.116], [5.48, 1.332, 24.118], [10.09, 4.659, 16.851], [8.998, 9.434, 18.921], [0.224, 0.039, 24.488], [5.518, -0.034, 20.443], [5.433, 4.166, 18.888], [0.188, 8.048, 19.018], [8.374, 1.533, 18.578], [0.112, 1.4, 20.63], [8.453, 4.068, 18.733], [7.229, 5.29, 24.506], [8.981, 6.587, 24.127], [3.729, 2.479, 24.548], [3.733, 3.923, 23.022], [1.98, 0.084, 22.535], [3.713, 4.301, 20.955], [3.732, 5.289, 24.497], [1.029, 6.44, 15.96], [5.864, 2.645, 15.385], [6.722, 2.177, 9.454], [4.807, 4.01, 14.622], [2.273, 2.043, 19.941], [1.107, 8.025, 15.937], [0.531, 3.868, 20.72], [0.802, 2.597, 19.897], [0.101, 8.518, 16.952], [3.292, 4.194, 14.318], [0.148, 4.676, 14.35], [4.936, 6.97, 17.103], [3.708, 0.506, 13.598], [2.961, 3.236, 13.069], [1.889, 1.962, 15.895], [2.486, 3.385, 15.469], [2.347, 0.916, 14.864], [10.37, 5.444, 15.607], [7.077, 8.243, 16.953], [2.526, 1.712, 17.249], [5.034, 2.516, 16.886], [4.8, 9.344, 16.604], [0.735, 8.537, 14.513], [7.641, 2.777, 15.96], [5.892, 7.796, 14.864], [5.662, 8.126, 16.356], [7.052, 6.6, 20.182], [2.527, 8.337, 16.284]]}, "notes_on_the_results": {"note": "This is one small cell. Its step scatters from cell to cell by 0.6 to 1.2 V, depending on the layer, so only the mean of many is a prediction. A state's shares are as the DFT code divides it among the atoms, and another division would give other shares. In 32 of the 112 cells in the mean, cutting 3 bonds or fewer would part the two films. The other 80 have a mean shift of −0.44 ± 0.11 V."}, "run_times": ["melt and quench of 2 cells with the learned potential PET-MAD, 64 runs (171 atoms): 2,286 to 6,537 s each on 4 vCPUs (AMD EPYC, Intel Xeon).", "r²SCAN relaxation, 127 runs (171 atoms): 95 to 1,172 s each on 16 vCPUs (AMD EPYC, Intel Xeon).", "HSE06 single point, 3 runs (171 atoms): 509 to 821 s each on 16 vCPUs (AMD EPYC, Intel Xeon)."]}